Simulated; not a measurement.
{"formula": "La2Ag2Zn3", "space_group": "C2/m", "property": "Bader charges", "method": {"name": "r²SCAN, with Bader's analysis of the density", "program": "our DFT code", "known_error": "In our tests on over 100 crystals, our DFT code's and VASP's mean charges of an element differed by 0.01 e in the median, and by about 0.3 e at most, in perchlorates, where our DFT code's match a calculation with all the electrons."}, "notes": ["Sites are numbered by element in the order of the structure's list, and are given only where an element's atoms differ by 0.05 e or more.", "A Bader charge is not an oxidation state: in a salt it's usually smaller, and in an alloy it also counts how the atoms share the space.", "Our own script averages the atoms' charges, and gives any maximum of the density on a bond between two like atoms of a non-metal or metalloid to those atoms.", "Electrons between the atoms, as in an electride, count as an atom's unless the density has a maximum there."], "values": {"mean_charges_e": {"La": 1.31, "Ag": -0.8, "Zn": -0.34}, "charges_of_unlike_sites_e": {"Zn1": -0.41, "Zn2": -0.3}, "mean_basin_volumes_Å3": {"La": 24.0, "Ag": 24.0, "Zn": 19.0}}, "structure": {"cell": {"a": 10.478, "b": 4.691, "c": 6.754, "beta": 112.81}, "sites": [["La", "4i", 0.3485, 0, 0.2307], ["Ag", "4i", 0.3497, 0, 0.7429], ["Zn", "2a", 0, 0, 0], ["Zn", "4i", 0.088, 0, 0.4083]], "relaxed_in": "r²SCAN", "starting_structure": "a calculated one from the Alexandria database"}, "ground_state": {"method": "r²SCAN", "program": "our DFT code", "energy_above_hull_meV_per_atom": 38, "magnetic_order": "none"}, "run_times": {"this_property": ["Our DFT code, r²SCAN single point with Bader charges (7 atoms, 576 k-points): 13 s on 16 vCPUs (AMD EPYC)."]}}